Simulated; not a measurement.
{"formula": "YbIrIn5", "space_group": "P4/mmm", "property": "surface energy and work function", "of": {"face": "(0 0 1)", "terminations": ["2 In, with Ir at 1.49 Å beneath it as cut", "YbIn, with 2 In at 2.23 Å beneath it as cut"]}, "method": {"name": "r²SCAN on a slab", "program": "dft", "known_error": "In our r²SCAN tests, work functions were 0.2 eV too low on average and up to 0.7 (37 faces of 16 crystals), and five elements' mean surface energies within 21% of measurement; compounds' are untested."}, "notes": ["The surface stress is rough: in our test on one face of a metal, it went from 0.8 to 1.9 N/m with the mesh and the thickness.", "The cut breaks 18.6 In–In (3.22 Å) and 18.6 Yb–In (3.22 Å) bonds per nm², for the two new faces together.", "The slab's two sides differ, so its energy and stress are their means, and any pair of numbers is in the order of the terminations.", "The slab is bare and stoichiometric. A learned potential (PET-OMat) chose its cut and starting positions, from which r²SCAN relaxed it, with its middle held. A reconstruction may have been missed, and no other thickness was tried.", "The values leave out spin–orbit coupling.", "The remaining notes are on the crystal's structure and ground state.", "r²SCAN binds trivalent Yb too weakly, by about 0.6 eV for each Yb atom beyond its usual error, and divalent YbCl₂ by 0.4, in our tests against measurement. It also puts Yb's filled 4f levels too high, which narrows the gap of a compound of divalent Yb or closes it."], "values": {"mean_surface_energy_J_per_m2": 0.94, "work_function_eV": [3.95, 3.62], "mean_tensile_surface_stress_averaged_over_directions_N_per_m": 1.3, "outer_atoms_move_out_from_slab_middle_A": [{"In": 0.02}, {"Yb": 0.01, "In": 0.01}]}, "structure": {"cell": {"a": 4.635, "c": 7.448}, "sites": [["Yb", "1a", 0, 0, 0], ["Ir", "1b", 0, 0, 0.5], ["In", "1c", 0.5, 0.5, 0], ["In", "4i", 0, 0.5, 0.2996]], "relaxed_in": "r²SCAN", "starting_structure": "a measured one from the Crystallography Open Database", "slab": {"atoms": 14, "thickness_A": 14.9, "surface_cell": {"a": 4.64, "b": 4.64, "gamma": 90.0}}}, "ground_state": {"method": "r²SCAN", "program": "dft", "energy_above_hull_meV_per_atom": 0, "magnetic_order": "none"}, "notes_on_the_results": {"notes": ["Another cut of this face gives 1.11 J/m².", "The remaining notes are on the crystal's structure and ground state.", "Spin–orbit coupling takes the ground state's density of states at the Fermi level from 0.37 to 0.49 per eV per atom."]}, "run_times": {"this_property": ["The learned potential PET-OMat, first guess at the structure, which DFT may not use (7 atoms): 7 s on 4 vCPUs (AMD EPYC).", "The learned potential PET-OMat, screening and relaxations of candidate slabs, 3 runs (at most 112 atoms): from 57 s (1 face) to 4.9 min (13 faces) on 16 vCPUs, summing to 6.8 min.", "r²SCAN relaxation in a fixed cell, 5 runs (cell with vacuum): from 24 s (14 atoms, 64 k-points, 4 steps) to 2.1 min (35 atoms, 24 k-points, 6 steps) on 16 vCPUs (Intel Xeon), summing to 5.8 min.", "r²SCAN single point, 6 runs: from 15 s (14 atoms, 9×9×9 k-mesh) to 1.8 min (42 atoms, 48 k-points, cell with vacuum) on 16 vCPUs (Intel Xeon), summing to 6.3 min.", "r²SCAN single point, 4 runs: from 25 s (7 atoms, 1,296 k-points) to 72 s (7 atoms, 1,458 k-points) on 4 vCPUs (Intel Xeon), summing to 3.7 min.", "Together these used 5.3 vCPU-hours.", "These runs were for 5 cuts of its faces together."]}}